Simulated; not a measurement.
{"formula": "Pt5AuZn6", "space_group": "Cmmm", "property": "optical response and colour of a metal", "method": {"name": "r²SCAN", "program": "dft", "known_error": "In our tests on 21 metals, its reflectance near 633 nm missed the measured one by 4 percentage points in the median, but by 19 to 28 in copper, TiN and AuAl₂, and in an earlier test by 38 in VN."}, "notes": ["The spectrum is that of independent particles, without local fields or spin–orbit coupling. The free electrons' damping isn't calculated, but taken as 0.1 eV. The transitions between bands are smeared by 0.1 eV, and their lifetimes, which would smooth peaks and dips, are left out.", "A reflectance is a flat surface's at normal incidence, and the colour is that of its mirror reflection in daylight. They and ε are means over polarisations. The film is free-standing and has that mean ε, and the sunlight is AM1.5G. The sphere is far smaller than the wavelength, and a value for a range is a mean over photon energy.", "The lowest plasmon is taken as the first energy at which ε₁ rises through zero with an ε₂ under 2, or under 5 if that zero is sharp. The strongest peak of energy loss can lie far higher. Over 8 eV ε₁ often grazes zero, so the plasmon can be many eV wide, and another zero could have counted. Its energy hasn't been tested against measurement."], "values": {"unscreened_plasma_energy_of_free_electrons_eV": 7.28, "least_unscreened_plasma_energy_over_polarisations_eV": 6.36, "polarisation_of_plasmon_and_onset": "along c", "lowest_plasmon_eV": 15.53, "interband_onset_eV": null, "reflectance_percent": {"450 nm": 48, "550 nm": 55, "633 nm": 60, "650 nm": 61}, "permittivity_at_633_nm": {"ε1": -6.0, "ε2": 13}, "interband_ε2": {"0.5 eV": 16, "0.75 eV": 13, "1 eV": 14, "1.25 eV": 16, "1.5 eV": 14, "2 eV": 12, "3 eV": 9.9, "5 eV": 6.9}, "plasmonic_quality_−ε1/ε2_at_633_nm": 0.48, "colour_CIELAB": {"L*": 79, "a*": 1, "b*": 7, "C*": 7}, "sunlight_absorbed_by_an_opaque_piece_percent": 34, "daylight_through_a_10_nm_film_percent": 34, "width_of_hyperbolic_range_eV": 0.0, "absorption_of_a_small_sphere_in_water_um2_per_um3": {"400 to 700 nm": 21, "700 to 1350 nm": 5.4}, "mean_interband_ε2_from_800_to_2500_nm": 14}, "structure": {"cell": {"a": 4.02, "b": 12.056, "c": 7.118}, "sites": [["Pt", "2a", 0, 0, 0], ["Pt", "4i", 0, 0.334, 0], ["Pt", "4j", 0, 0.3338, 0.5], ["Au", "2d", 0, 0, 0.5], ["Zn", "4l", 0, 0.5, 0.2432], ["Zn", "8n", 0, 0.1695, 0.246]], "relaxed_in": "r²SCAN", "starting_structure": "a calculated one from the Alexandria database"}, "ground_state": {"method": "r²SCAN", "program": "dft", "energy_above_hull_meV_per_atom": 1, "magnetic_order": "none"}, "notes_on_the_results": {"notes": ["The free electrons' plasma energy is 7.28 eV (6.4 along a, 6.4 along b and 8.8 along c). The plasmon is given for light polarised along c, where the crystal conducts best. That polarisation's ε₁ first rises through zero at 5.12 eV, but with an ε₂ of 5.6 that is too damped to count as a plasmon. The lowest zero that is sharp, or has little loss, is the plasmon at 15.53 eV.", "Up to 8 eV, the mean ε₂ of the transitions between bands has a local peak of 16 at 1.3 eV. For light polarised along c, the ε₂ of the transitions between bands is already over 1 at 0.3 eV, the lowest energy that is looked at, so no onset is given. A clear window, in which it stays under 1 just above the plasmon, is looked for only where the plasmon lies under 5 eV.", "At 633 nm, by axis, ε is −2.0 + 14i along a, −1.9 + 15i along b and −14 + 8.7i along c. Depending on the polarisation, it reflects 51% along a, 51% along b and 78% along c, a contrast of 26 points by the unrounded values.", "The absorption of a small sphere of it in water has no strong, clear peak between 0.5 and 5 eV, but rises to 59 μm² per μm³ by 5 eV. The sphere's plasmon needs ε₁ near −3.5 and a small ε₂.", "From 4.11 eV to 5.11 eV, ε₁ is negative for one polarisation and positive for another, and that is the widest of several such stretches. But to count as hyperbolic it has to be larger in size than ε₂ in both, and no such range is 0.05 eV wide. Within that stretch it comes nearest at 4.76 eV, where ε is 0.82 + 7.9i along a, 0.65 + 7.8i along b and −0.58 + 5.5i along c."]}, "run_times": {"this_property": ["r²SCAN single point with independent-particle optics (12 atoms, 324 k-points, 172 bands, k·p interpolation between the k-points): 3.0 min on 4 vCPUs (AMD EPYC)."]}}